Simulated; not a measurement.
{"formula": "TaV2Se4S2", "space_group": "P3m1", "property": "orbital make-up of the electronic states", "method": {"name": "r²SCAN+rVV10, with Löwdin's projections of the states", "program": "our DFT code", "known_error": "In our tests on 61 crystals, our DFT code and VASP agreed within 0.05 eV on a centre and 1 point on a share nine times in ten, but another choice of orbitals often changes a share by 10 to 60% of itself, and typically moves a centre by 0.1 eV, or by 0.3 for an early metal's d and 0.7 for a metal's p."}, "notes": ["Our DFT code projects the states on free atoms' orbitals, made orthogonal by Löwdin's method, and our own script averages over energy, so counts and shares are approximate.", "The values leave out spin–orbit coupling.", "The remaining notes are on the crystal's structure and ground state.", "Without a U, r²SCAN+rVV10 can turn an insulating sulfide or selenide with moments into a metal, as r²SCAN did GaV₄S₈ in our tests, though most such metals had no gap in HSE06 either.", "r²SCAN+rVV10 can give a metal moments that are too large, or that the real one lacks, and can choose the wrong order."], "caution": "The crystal's structure or ground state is in some doubt; see the notes after the results.", "values": {"filled_shells": null, "shares_at_the_fermi_level_percent": null}, "structure": {"cell": {"a": 3.33, "c": 19.511}, "sites": [["Ta", "1a", 0, 0, 0], ["V", "1a", 0, 0, 0.3485], ["V", "1b", "1/3", "2/3", 0.6772], ["Se", "1a", 0, 0, 0.596], ["Se", "1a", 0, 0, 0.7582], ["Se", "1b", "1/3", "2/3", 0.2674], ["Se", "1b", "1/3", "2/3", 0.4296], ["S", "1b", "1/3", "2/3", 0.0797], ["S", "1b", "1/3", "2/3", 0.9202]], "relaxed_in": "r²SCAN+rVV10", "starting_structure": "a calculated one from the Alexandria database"}, "ground_state": {"method": "r²SCAN+rVV10", "program": "our DFT code", "energy_above_hull_meV_per_atom": 34, "magnetic_order": "ferrimagnetic", "kind_of_order_is_decided_in_this_method": false}, "notes_on_the_results": {"notes": ["A run for this analysis departs from the ground state's: a moment differs by 0.31 μB. So one of the two isn't converged, or they are in different states. For that reason its figures, which follow, don't count as the crystal's values. Filled states per atom, of the shells that this analysis covers, with their centre, and in brackets their mean energies around the 10% and the 90% mark: Ta 5d, 3.8 electrons at −3.34 eV (−9.72 to −0.17); V 3d, 3.8 electrons at −1.98 eV (−5.46 to −0.49); Se 4p, 4.4 electrons at −2.81 eV (−4.92 to −0.92); S 3p, 4.4 electrons at −3.21 eV (−5.38 to −1.37). Energies are from the Fermi level, and states are counted down to −17 eV. A shell may have gaps between its marks, and a little weight in a distant band can pull either one far out.", "A run for this analysis departs from the ground state's: a moment differs by 0.31 μB. So one of the two isn't converged, or they are in different states. For that reason its figures, which follow, don't count as the crystal's values. States at the Fermi level, per eV and per atom of each element: Ta 5d 1.244, V 3d 0.119, Se 4p 0.032 and S 3p 0.168. So the states there are 61% Ta 5d, 12% V 3d, 6% Se 4p, 16% S 3p and 5% in other orbitals. All the states, of both spins, per eV and atom: 0.228 at the Fermi level. Below it they average 0.483 over 0.3 eV and 0.754 over 1.5 eV, and above it 0.182 and 0.419. Within 1.5 eV of the Fermi level, and averaged over about 0.1 eV, that density is highest (1.35) at −1.15 eV, and stays above half of that from −2.88 to −0.88 eV, which reaches beyond those 1.5 eV. It is lowest (0.12) at +0.40 eV.", "The remaining notes are on the crystal's structure and ground state.", "The magnetic order is undecided, since the lowest states are too close to rank with confidence."]}, "run_times": {"this_property": ["Our DFT code, r²SCAN+rVV10 single point with density of states, 2 runs (9 atoms, 2,116-point k-mesh for the density of states, spin-polarised): 96 s (432 k-points) and 1.9 min (1,083 k-points) on 16 vCPUs (AMD EPYC)."]}}